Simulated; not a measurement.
{"formula": "Zn2SnO4", "space_group": "P4_122", "property": "point defect", "of": {"defect": "N on O's site", "site": ["O", "8d", 0.2574, 0.4776, 0.9901]}, "method": {"name": "HSE06 supercell at one k-point, with the atoms relaxed from where r²SCAN left them after a search in PBEsol, and corrected for its size, with r²SCAN's changes of energy in a larger supercell of 280 atoms", "program": "VASP 6.6.1, with our DFT code for the band gap and the permittivities, and pydefect 0.10.1 for the correction", "known_error": "Only two deep acceptors' levels were checked, which were 0.06 and 0.13 eV deeper than measured; those tests had no larger supercell and no relaxation in the hybrid."}, "notes": ["Only the nearest neighbours are listed, so longer bonds may be left out. An element's sites are numbered in the order in which the structure lists them.", "The remaining notes are on the crystal's structure and ground state.", "The gap of an oxide of Zn, Cd, In or tetravalent Sn in r²SCAN is often half the real one."], "caution": "Some of these results are doubtful; see the notes after them.", "structure": {"cell": {"a": 6.133, "c": 8.615}, "sites": [["Zn", "4a", 0, 0.2249, 0], ["Zn", "4c", 0.2538, 0.2538, 0.375], ["Sn", "4b", 0.5, 0.234, 0], ["O", "8d", 0.0102, 0.2554, 0.7561], ["O", "8d", 0.2574, 0.4776, 0.9901]], "relaxed_in": "r²SCAN", "starting_structure": "a calculated one from the Alexandria database"}, "values": {"host_band_gap_eV": 3.32, "stable_charges": [0, -1], "transition_levels": [{"charges": "0/-1", "above_valence_band_eV": 1.83, "below_conduction_band_eV": 1.49}], "capture_of_a_carrier": {"charge_before": -1, "captures": "hole", "zero_phonon_line_eV": 1.83, "relaxation_energy_eV": 0.94, "mean_phonon_energy_meV": 50, "huang_rhys_factor": 18.6, "classical_barrier_to_nonradiative_capture_eV": 0.21, "emission_peak_if_radiative_eV": 0.89, "emission_width_at_300_K_eV": 0.59}}, "ground_state": {"method": "r²SCAN", "program": "our DFT code", "energy_above_hull_meV_per_atom": 8, "magnetic_order": "none"}, "notes_on_the_results": {"notes": ["Charges from +1 to −1 were calculated, in a supercell of 112 atoms whose images lie 12.2 Å apart. There, at one mean-value k-point, away from Γ, VASP relaxed 41 defect structures with PBEsol, and then, with r²SCAN, the best at each charge that the defect held. A relaxation stops, often at its first step in the second functional, once it is predicted to gain under 4 meV more in the first or 8 meV in the second, and that gain is counted. One that runs out of steps may have up to 50 meV left. The size correction (after Kumagai and Oba) uses a static permittivity of 11.0. Each of two sites of O had its own search through the charges. The numbers here are for the site O2, on which the defect costs least in r²SCAN, to within 0.05 eV, at a charge of 0.", "VASP then relaxed the perfect cell and three of the defect's structures in HSE06, on the same lattice. The perfect cell's atoms moved by up to 0.02 Å, which gained 0.12 eV, and the defect's structures were given the same moves beforehand. The valence-band top is the perfect cell's highest level, moved by r²SCAN's step from its k-point to the true top. The gap of 3.32 eV is HSE06's by our DFT code on r²SCAN's structure, plus the 0.06 eV by which relaxing widened it at the cell's k-point. These values leave out spin–orbit coupling, which hardly changes the ground state's gap.", "With r²SCAN, VASP also relaxed the states that are stable or nearly so in a larger supercell, of 280 atoms whose images lie 16.2 Å apart, and corrected them likewise. That changed their energies by 0.00 eV at +1, +0.01 eV at 0 and −0.02 eV at −1. HSE06 wasn't run in that cell, and its energies at those charges are given the same changes.", "As the Fermi level rises through the gap, the defect's charge goes from 0 to −1. (0/−1) lies 1.83 eV above the valence-band top and 1.49 eV below the conduction-band bottom. No positive state was found to be stable in the gap (though the crossing (+1/0) lies only 0.16 eV inside the valence band).", "Counting from the valence-band top, the study from r²SCAN's energies, in HSE06's gap of 3.26 eV on r²SCAN's structure, has (+1/0) at 0.67 eV; (0/−1) at 1.98 eV.", "At a charge of −1, it has 2 Zn at 1.94 to 2.05 Å and 2 Sn at 2.05 Å, where O had 2 Zn at 2.02 to 2.21 Å and 2 Sn at 2.07 to 2.10 Å. At a charge of 0, with one unpaired electron and 71% of the atoms' spin on one N, it has 2 Zn at 1.98 to 2.39 Å and 2 Sn at 2.11 Å, where O had 2 Zn at 2.02 to 2.21 Å and 2 Sn at 2.07 to 2.10 Å.", "The defect's own relaxation in HSE06 gained 0.11 eV at +1, 0.05 eV at 0 and 0.00 eV at −1.", "At a charge of −1 the defect can capture a hole from the valence-band top, which frees 1.83 eV. The atoms then move, by 2.4 amu^½ Å in mass-weighted distance, and give 0.94 eV to phonons, so the emission peaks at 0.89 eV. Of that relaxation, 0.29 eV is the correction for the cell's size, mostly for the ions' polarisation beyond it. The motion and its forces are only those within the cell. By the forces that set off that motion, the phonons' mean energy is 50 meV, and so the Huang–Rhys factor is 19. That makes the band 0.51 eV wide at half its height in the cold, and 0.59 eV at 300 K. The two states' parabolas cross 0.21 eV up, which is the classical barrier to capture without light. Any error in HSE06's gap passes into these energies. Stiff modes rule the phonons' mean energy, so the Huang–Rhys factor is a lower bound. In our one test, HSE06 put the emission of C in GaN 0.6 eV too low.", "The levels on the other site are only for information, and are from r²SCAN's energies in the first supercell, counted from HSE06's valence-band top. On O1 it costs 0.05 eV more in mid-gap, and has (+1/0) at 1.16 eV; (0/−1) at 2.29 eV.", "HSE06 often makes so wide a gap too narrow, by a few tenths of an eV or, in the widest, by over 2 eV, so levels may lie further from one edge or both than is given, and one just inside the true gap may be missed."]}, "run_times": {"this_property": ["Our DFT code, HSE06 single point with band energies (28 atoms, 32 k-points, bands at 2 k-points): 2.3 min on 16 vCPUs (AMD EPYC).", "Our DFT code, r²SCAN single point with band energies (28 atoms, 64 k-points, bands at 4 k-points): 20 s on 4 vCPUs (AMD EPYC).", "Our DFT code, r²SCAN DFPT Γ-point phonons, permittivity and Born charges with their ground state (28 atoms, 54 k-points, further k-points of its own for the field's response): 2.7 min on 16 vCPUs (AMD EPYC).", "pydefect, finite-size charge corrections, 46 runs: 2 to 4 s each on 4 vCPUs, summing to 1.9 min.", "Its runs, timed or not, include those on the perfect crystal, and the semilocal search for the defect's structures."]}}